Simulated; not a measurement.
{"formula": "C14H8O2N2Br2", "space_group": "P-1", "property": "relaxed structure and formation energy", "method": {"name": "r²SCAN+rVV10", "program": "dft", "known_error": "On molecular and organic crystals with hydrogen in our tests, none with a Hubbard U, it put 14 formation energies 0.1 eV per atom below their measured enthalpies, and made volumes 5% too small, on average. Its competing phases and elements may have used any of our builds. Put on one zero, their energies agreed within 0.13 meV per atom in nine of ten, but about one magnetic run in fifty ended in another state."}, "notes": ["The hull is built from a list of measured and predicted phases of these elements, in the same method. Most of those were relaxed by a learned potential and then loosely by DFT, which in a few left the potential's cell as it was.", "The formation energy leaves out zero-point energy, which matters with so much hydrogen, and in our tests those of compounds rich in N–H bonds lay 0.06 to 0.19 eV per atom below their measured enthalpies.", "The cohesive energy is relative to free atoms, and not to free molecules.", "An organic compound can lie far above the hull and still keep, since its bonds change only over high barriers.", "A label such as C1 counts that element's sites, in the structure's order.", "The formation energy is relative to graphite, H₂ molecules, O₂ molecules, N₂ molecules and solid Br₂.", "Our list of phases has no other structure of this formula, so none was compared."], "caution": "Some of these results are doubtful; see the notes after them.", "structure": {"cell": {"a": 4.344, "b": 6.149, "c": 11.777, "alpha": 94.51, "beta": 99.5, "gamma": 102.32}, "sites": [["C", "2i", 0.0363, 0.0188, 0.3198], ["C", "2i", 0.0346, 0.9402, 0.8837], ["C", "2i", 0.0722, 0.8726, 0.7728], ["C", "2i", 0.1195, 0.8846, 0.0958], ["C", "2i", 0.164, 0.8218, 0.9792], ["C", "2i", 0.1811, 0.8447, 0.3007], ["C", "2i", 0.2354, 0.7723, 0.1899], ["H", "2i", 0.0042, 0.0699, 0.4064], ["H", "2i", 0.1892, 0.7365, 0.7595], ["H", "2i", 0.4284, 0.5611, 0.0964], ["H", "2i", 0.4571, 0.5297, 0.244], ["O", "2i", 0.3105, 0.6761, 0.9569], ["N", "2i", 0.3898, 0.6091, 0.176], ["Br", "2i", 0.315, 0.6935, 0.4283]], "relaxed_in": "r²SCAN+rVV10", "before_relaxation": {"source": "a measured one from the Crystallography Open Database", "space_group": "P-1", "cell": {"a": 4.418, "b": 6.224, "c": 11.841, "alpha": 94.45, "beta": 99.97, "gamma": 100.86}, "sites": [["C", "2i", 0.0303, 0.0157, 0.3183], ["C", "2i", 0.0371, 0.9426, 0.8843], ["C", "2i", 0.0785, 0.8765, 0.774], ["C", "2i", 0.1194, 0.8846, 0.0968], ["C", "2i", 0.166, 0.8245, 0.9798], ["C", "2i", 0.1785, 0.8434, 0.3002], ["C", "2i", 0.2338, 0.7727, 0.1901], ["H", "2i", 0.0028, 0.0606, 0.3938], ["H", "2i", 0.1811, 0.7579, 0.7618], ["H", "2i", 0.4223, 0.5649, 0.109], ["H", "2i", 0.4561, 0.5437, 0.2378], ["O", "2i", 0.3147, 0.6811, 0.9588], ["N", "2i", 0.3886, 0.608, 0.1775], ["Br", "2i", 0.3116, 0.694, 0.4273]]}}, "values": {"formation_energy_eV_per_atom": -0.129, "energy_above_hull_meV_per_atom": 276, "cohesive_energy_eV_per_atom": 5.3, "band_gap_eV": 0.9, "gap_is_direct": false, "least_direct_gap_eV": 1.64, "density_g_per_cm3": 2.18, "volume_Å3_per_atom": 10.75, "magnetic_order": "none", "dimensions_of_bonding": 0, "is_polar": false, "nearest_neighbours_Å": {"H–N": 1.01, "C–H": 1.08, "C–O": 1.24, "C–N": 1.33, "C–C": 1.37, "C–Br": 1.9}, "neighbours": {"C1 and C3": "1 H at 1.08 Å and 2 C at 1.37 to 1.39 Å (C–C–C 120°)", "C2 and C4": "3 C at 1.39 to 1.49 Å", "C5": "1 O at 1.24 Å and 2 C at 1.45 and 1.49 Å", "C6": "2 C at 1.37 and 1.42 Å (123° apart) and 1 Br at 1.90 Å", "C7": "1 N at 1.33 Å and 2 C at 1.42 and 1.43 Å", "H1 and H2": "1 C at 1.08 Å", "H3": "1 N at 1.01 Å, facing 1 O at 1.88 Å (N–H···O 128°)", "H4": "1 N at 1.01 Å, facing 1 Br at 2.54 Å (N–H···Br 111°)", "O": "1 C at 1.24 Å", "N": "2 H at 1.01 Å (120° apart) and 1 C at 1.33 Å", "Br": "1 C at 1.90 Å"}, "lowest_mixture_of_other_formulas": [{"formula": "C", "share_of_atoms": 0.464}, {"formula": "NH4Br", "space_group": "P-43m", "share_of_atoms": 0.429, "formation_energy_eV_per_atom": -0.6, "structure_is_from": "the Materials Project"}, {"formula": "CO2", "space_group": "Pa-3", "share_of_atoms": 0.107, "formation_energy_eV_per_atom": -1.384, "structure_is_from": "the Materials Project"}], "energy_above_that_mixture_meV_per_atom": 276}, "measured": ["Measured at 153 K: a = 4.418 Å, b = 6.224 Å, c = 11.841 Å, α = 94.45°, β = 99.97° and γ = 100.86° (Seidel et al., Acta Crystallographica E, 2012; COD 2233885). The relaxed volume is 3.8% smaller. In the measured cell, the relaxed fractional coordinates put every atom but H within 0.04 Å of its measured place, and every H within 0.16 Å. A measured place of H is often rough, above all where it was found with X-rays, which hardly see H and put it too near the atom that it is bonded to.", "Measured: volume 11.17 Å³/atom (153 K, diffraction)."], "notes_on_the_results": {"notes": ["DFT reaches this structure both by itself and after a learned potential has taken the relaxation's first steps. No distortion of lower symmetry was looked for, except any that an order of spins or orbitals brings, so the crystal may be unstable against one.", "The strongest bonds, judged by their lengths, form separate C₁₄H₈O₂N₂Br₂ groups, and the shortest contact between those is H–O at 2.15 Å. Between atoms other than H it is O–N at 2.90 Å.", "No moments survive from a start with parallel spins.", "The band gap is indirect, from the zone-boundary point k = (0.5, 0, 0) to the zone-boundary point k = (0, 0.5, 0). The least direct gap lies at a point near k = (−0.42, 0.04, 0.25). Here k is in the reciprocal axes of the conventional cell.", "In our tests on crystals of molecules, so narrow a gap in r²SCAN+rVV10 was typically 25 to 40% narrower than HSE06's, which may itself be too narrow."]}, "run_times": {"relaxation_and_ground_state": ["The learned potential PET-MAD, first guess at the structure, which DFT may not use (28 atoms): 17 s on 4 vCPUs (Intel Xeon).", "r²SCAN+rVV10 single point, 2 runs (28 atoms, 30 k-points, spin-polarised): 8 to 16 s each on 16 vCPUs (Intel Xeon).", "r²SCAN+rVV10 relaxation, 6 runs (28 atoms): from 7 s (30 k-points, 2 steps) to 26 s (72 k-points, 2 steps) on 16 vCPUs, summing to 1.7 min.", "r²SCAN+rVV10 single point with band energies, 2 runs (28 atoms, 84 k-points): 16 s (bands at 197 k-points) and 16 s (bands at 29 k-points) on 16 vCPUs (Intel Xeon).", "Together these used 43 vCPU-minutes."]}}